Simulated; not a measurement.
{"formula": "GaAlTe3", "space_group": "Cc", "property": "point defect", "of": {"defect": "interstitial Al"}, "method": {"name": "HSE06 supercell at one k-point, with the atoms held where r²SCAN+rVV10 left them after a search in PBEsol, and corrected for its size", "program": "VASP 6.6.1, with our DFT code for the band gap and the permittivities, and pydefect 0.10.1 for the correction"}, "notes": ["Charges from +3 to −1 were calculated, in a supercell of 50 atoms whose images lie 11.7 Å apart. There, at one mean-value k-point, away from Γ, VASP relaxed twelve defect structures with PBEsol, and then, with r²SCAN+rVV10, the best at each charge that the defect held. A relaxation stops, often at its first step in the second functional, once it is predicted to gain under 4 meV more in the first or 8 meV in the second, and that gain is counted. One that runs out of steps may have up to 50 meV left. The size correction (after Kumagai and Oba) uses a static permittivity of 10.7 to 13.4 by axis.", "The remaining notes are on the crystal's structure and ground state.", "Without spin–orbit coupling, a narrow gap in r²SCAN+rVV10 of a compound of Sb, Te, Hg or Tl can be too wide as well as too narrow.", "With spin–orbit coupling a gap in r²SCAN+rVV10 is usually too narrow, so it needn't be nearer the real one than the gap without."], "caution": "Some of these results are doubtful; see the notes after them.", "values": {"host_band_gap_eV": 1.4, "stable_charges": [3, 1, -1], "transition_levels": [{"charges": "+3/+1", "above_valence_band_eV": 0.84, "below_conduction_band_eV": 0.57}, {"charges": "+1/-1", "above_valence_band_eV": 1.14, "below_conduction_band_eV": 0.26}]}, "structure": {"cell": {"a": 7.243, "b": 12.686, "c": 7.218, "beta": 108.55}, "sites": [["Ga", "4a", 0, 0.2505, 0], ["Al", "4a", 0.0284, 0.0866, 0.5042], ["Te", "4a", 0.3623, 0.4225, 0.6183], ["Te", "4a", 0.3894, 0.2375, 0.1119], ["Te", "4a", 0.3994, 0.083, 0.6456]], "relaxed_in": "r²SCAN+rVV10", "starting_structure": "a calculated one, made by putting other elements into a structure from the Materials Project or the Crystallography Open Database and relaxing it with the learned potential PET-OMat"}, "ground_state": {"method": "r²SCAN+rVV10", "program": "our DFT code", "energy_above_hull_meV_per_atom": 2, "magnetic_order": "none"}, "notes_on_the_results": {"notes": ["VASP then ran HSE06 on six of the defect's structures and on the perfect cell, with the atoms held. Those are the states that were stable in r²SCAN or might become so, and the hybrid hasn't tested any other charge. The valence-band top is the perfect cell's highest level, moved by r²SCAN's step from its k-point to the true top, and the gap of 1.4 eV is HSE06's by our DFT code. These values leave out spin–orbit coupling, which narrows the ground state's gap by 0.15 eV.", "As the Fermi level rises through the gap, the defect's charge goes from +3 to +1, then −1. (+3/+1) lies 0.84 eV above the valence-band top and 0.57 eV below the conduction-band bottom. It takes more than one electron at once (negative U), and there the charge +2 lies 0.20 eV higher. (+1/−1) lies 1.14 eV above the valence-band top and 0.26 eV below the conduction-band bottom. It takes more than one electron at once (negative U), and there the charge 0 lies 0.23 eV higher by a hydrogen-like estimate.", "Counting from the valence-band top, the study from r²SCAN+rVV10's energies, in the same gap, has (+3/+1) at 0.83 eV; (+1/−1) at 1.06 eV.", "At a charge of +3, it has 4 Te at 2.61 to 2.67 Å. At a charge of +1, it has 5 Te at 2.73 to 3.15 Å, 1 Ga at 3.03 Å and 1 Al at 3.03 Å. At a charge of −1, it has 3 Te at 2.56 to 3.08 Å and 1 Al at 2.61 Å, and one Ga atom has moved 2.0 Å away from it.", "Only its likeliest places were calculated, so a lower one may have been missed. At a charge of −1 it has pushed one Ga so far that it may have taken that atom's site, and left that atom as the interstitial. The two may then cost less apart. Only the nearest neighbours are listed, so longer bonds may be left out."], "on_the_method": {"known_error": "This sort of defect wasn't checked systematically, but donors' levels deeper than 0.1 eV were 0.3 eV from measured ones on average, and anion vacancies' 0.5 eV."}}, "run_times": {"this_property": ["Our DFT code, r²SCAN single point, 2 runs (10 atoms): 13 s (36 k-points) and 28 s (5×5×5 k-mesh) on 4 vCPUs.", "Our DFT code, r²SCAN single point with band energies (10 atoms, 36 k-points, bands at 79 k-points): 13 s on 16 vCPUs (AMD EPYC).", "Our DFT code, r²SCAN single point with band energies, 3 runs (10 atoms, 36 k-points): from 18 s (bands at 10 k-points) to 29 s (bands at 45 k-points) on 4 vCPUs (AMD EPYC), summing to 69 s.", "Our DFT code, HSE06 single point with band energies (10 atoms, 60 k-points, bands at 4 k-points): 3.8 min on 16 vCPUs (Intel Xeon).", "Our DFT code, r²SCAN single point with band energies (10 atoms, 4×4×4 k-mesh, bands at 4 k-points): 19 s on 4 vCPUs (Intel Xeon).", "Our DFT code, r²SCAN DFPT Γ-point phonons, permittivity and Born charges with their ground state (10 atoms, 80 k-points, 7×7×7 k-mesh for the density and further k-points of its own for the field's response): 6.0 min on 16 vCPUs (Intel Xeon).", "pydefect, finite-size charge corrections, 25 runs: 2 to 5 s each on 4 vCPUs, summing to 65 s.", "Its runs, timed or not, include those on the perfect crystal, and the semilocal search for the defect's structures."]}}